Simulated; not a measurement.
{"formula": "CaAg(SeO4)2", "space_group": "C2/m", "property": "band gap", "method": {"name": "HSE06, without phonons or spin–orbit coupling", "program": "dft", "known_error": "We have no test on such magnets, and in our tests on 44 magnetic insulators of 3d metals HSE06 missed the measured gap by 0.7 eV on average."}, "notes": ["Whether the gap is direct is judged in the zone of the magnetic cell, which is twice as large as the crystal's primitive cell and folds its bands.", "The remaining notes are on the crystal's structure and ground state.", "r²SCAN can choose the wrong magnetic order, or give one to a crystal that really has none."], "values": {"band_gap_eV": 2.06, "gap_type": "indirect", "least_direct_gap_eV": 2.11, "sizes_of_the_largest_moments_within_atomic_spheres_μB": {"Ag": 0.55, "O": 0.1}}, "structure": {"cell": {"a": 8.411, "b": 5.752, "c": 7.362, "beta": 94.75}, "sites": [["Ag", "2a", 0, 0, 0], ["Ca", "2c", 0, 0, 0.5], ["Se", "4i", 0.3591, 0, 0.2421], ["O", "4i", 0.25, 0, 0.0441], ["O", "4i", 0.2587, 0, 0.4216], ["O", "8j", 0.0273, 0.2648, 0.7505]], "relaxed_in": "r²SCAN", "starting_structure": "a calculated one, made by putting other elements into a structure from the Materials Project or the Crystallography Open Database and relaxing it with the learned potential PET-OMat"}, "ground_state": {"method": "r²SCAN", "program": "dft", "energy_above_hull_meV_per_atom": 34, "band_gap_eV": 0.69, "magnetic_order": "antiferromagnetic"}, "run_times": {"this_property": ["HSE06 single point with band energies (24 atoms, 24 k-points, bands at 6 k-points, spin-polarised): 94 s on 16 vCPUs (AMD EPYC)."]}}